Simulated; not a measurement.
{"formula": "ZnCoP2O7", "space_group": "P2_1/c", "property": "surface energy and band edges", "of": {"face": "(0 1 0)", "termination": "Zn, with Co at 0.13 Å beneath it as cut"}, "method": {"name": "r²SCAN+U (U = 2.3 eV on Co) on a slab, with HSE06 for the band edges that are marked so", "program": "dft", "known_error": "Magnets with a gap are untested, and on ten faces of other crystals ionisation energies were on average 0.8 eV too low in r²SCAN and 0.4 eV off in HSE06, and up to 1.7 and 1.1 too low. No slab in those tests had a U."}, "notes": ["The slab was started in the crystal's magnetic order, and no other was tried at the face.", "The band edges are the crystal's own, and leave out the face's states in the gap.", "The moments are sizes, for each element's outermost atoms, however deep those lie. Each is within a sphere whose radius is about 0.4 of its atom's shortest bond, so a change in that bond at the face changes the value by that alone.", "The cut breaks 6.9 Co–O (2.06 to 2.18 Å) and 6.9 Zn–O (1.95 to 2.02 Å) bonds per nm², for the two new faces together.", "The slab is bare and stoichiometric. A learned potential (PET-OMat) chose its cut and starting positions, from which r²SCAN+U relaxed it, with its middle held. A reconstruction may have been missed.", "The remaining notes are on the crystal's structure and ground state.", "In our tests on oxides, the gap in r²SCAN with a U missed measured ones by 0.5 eV on average, and was about as often too wide as too narrow.", "r²SCAN+U can choose the wrong magnetic order, or give one to a crystal that really has none."], "caution": "Some of these results are doubtful; see the notes after them.", "structure": {"cell": {"a": 6.991, "b": 8.36, "c": 9.011, "beta": 113.16}, "sites": [["Zn", "4e", 0.1947, 0.058, 0.3161], ["Co", "4e", 0.2685, 0.0737, 0.8926], ["P", "4e", 0.0321, 0.7236, 0.9681], ["P", "4e", 0.4385, 0.7318, 0.258], ["O", "4e", 0.0179, 0.0899, 0.6566], ["O", "4e", 0.0543, 0.6135, 0.3997], ["O", "4e", 0.1237, 0.2317, 0.4515], ["O", "4e", 0.2493, 0.6692, 0.0999], ["O", "4e", 0.3803, 0.2398, 0.2965], ["O", "4e", 0.385, 0.61, 0.8097], ["O", "4e", 0.474, 0.5985, 0.3818]], "relaxed_in": "r²SCAN+U (U = 2.3 eV on Co)", "starting_structure": "a calculated one from the Materials Project", "slab": {"atoms": 132, "thickness_A": 25.1, "surface_cell": {"a": 6.99, "b": 8.97, "gamma": 112.6}}}, "values": {"surface_energy_J_per_m2": 0.98, "ionisation_energy_eV": 6.74, "electron_affinity_eV": 2.99, "ionisation_energy_hse06_eV": 7.24, "electron_affinity_hse06_eV": 2.34, "gap_at_face_eV": 3.33, "filled_surface_states_above_valence_top_eV": 0.17, "empty_surface_states_below_conduction_bottom_eV": 0.25, "tensile_surface_stress_averaged_over_directions_N_per_m": 0.2, "outer_atoms_move_out_from_slab_middle_A": {"Zn": -0.43}, "moment_within_spheres_of_topmost_atoms_μB": {"Co": 2.53}, "their_moment_within_spheres_in_the_crystal_μB": {"Co": 2.64}}, "ground_state": {"method": "r²SCAN+U", "program": "dft", "energy_above_hull_meV_per_atom": 0, "magnetic_order": "antiferromagnetic"}, "notes_on_the_results": {"notes": ["In HSE06 the crystal and the slab may have their open shells in different states, so its band edges are less sure.", "In the slab's middle, the orbitals that have a U started from the crystal's own filling. Near its faces they went on from a thinner slab's, which had started from that too. The free atoms were slightly shaken. Some or all of the outer Co ions ended in another filling than the crystal's. The outer ions' other fillings weren't searched, and one may lie lower.", "The remaining notes are on the crystal's structure and ground state.", "Learned potentials relaxed some other structures of this formula and put them higher, and DFT didn't calculate them, so one may still be lower."]}, "run_times": {"this_property": ["The learned potential PET-OMat, first guess at the structure, which DFT may not use (44 atoms): 20 s on 4 vCPUs (AMD EPYC).", "The learned potential PET-OMat, screening and relaxations of candidate slabs, 4 runs: from 2.6 min (at most 96 atoms, 1 face) to 17 min (at most 200 atoms, 9 faces) on 16 vCPUs (AMD EPYC), summing to 29 min.", "r²SCAN+U relaxation in a fixed cell, 7 runs (spin-polarised): from 56 s (44 atoms, 3×3×3 k-mesh, 6 steps) to 29 min (132 atoms, 4 k-points, cell with vacuum, 11 steps) on 16 vCPUs, summing to 55 min.", "r²SCAN+U single point, 8 runs (spin-polarised): from 13 s (44 atoms, 3×3×3 k-mesh) to 5.8 min (132 atoms, 9 k-points, cell with vacuum) on 16 vCPUs, summing to 16 min.", "r²SCAN+U single point with band energies, 3 runs (spin-polarised): from 20 s (44 atoms, 12 k-points, bands at 1 k-point) to 9.8 min (132 atoms, 9 k-points, bands at 20 k-points, cell with vacuum) on 16 vCPUs (Intel Xeon), summing to 11 min.", "HSE06 single point with band energies (44 atoms, 12 k-points, bands at 2 k-points, spin-polarised): 4.0 min on 16 vCPUs (Intel Xeon).", "HSE06 single point (88 atoms, 4 k-points, spin-polarised, cell with vacuum): 3.2 h on 32 vCPUs (Intel Xeon).", "Together these used 132 vCPU-hours.", "These runs were for 3 cuts of its faces together."]}}